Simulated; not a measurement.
{"formula": "Ba3SiS5", "space_group": "Pnma", "property": "a calculation that gave no result", "of": {"calculation": "a search for hops corrected by DFT", "settings": {"ion": "Ba", "by": "interstitial", "directions": 1}}, "method": {"name": "a search for hops corrected by DFT, for the crystal as relaxed in r²SCAN+rVV10", "program": "UPET 0.3.1, and the DFT code"}, "notes": ["The remaining notes are on the crystal's structure and ground state.", "The gap in r²SCAN+rVV10 is typically 20 to 30% too narrow, by our tests."], "structure": {"cell": {"a": 11.941, "b": 9.478, "c": 8.545}, "sites": [["Ba", "4c", 0.0225, 0.25, 0.1128], ["Ba", "8d", 0.1815, 0.0193, 0.5763], ["Si", "4c", 0.4024, 0.25, 0.8062], ["S", "4c", 0.2266, 0.25, 0.8497], ["S", "4c", 0.2664, 0.25, 0.3178], ["S", "4c", 0.4946, 0.25, 0.0161], ["S", "8d", 0.0554, 0.5644, 0.1851]], "relaxed_in": "r²SCAN+rVV10", "starting_structure": "a measured one from the Crystallography Open Database"}, "ground_state": {"method": "r²SCAN+rVV10", "program": "dft", "energy_above_hull_meV_per_atom": 0, "magnetic_order": "none"}, "notes_on_the_results": {"notes": ["No barrier is given for interstitial Ba, since one candidate hop's saddle wasn't reached or wasn't sought, and the learned potential's rough energy halfway along it, 0.02 eV in this supercell, leaves open that this hop gives a lower path, once 0.05 eV is allowed for that energy's error. The search ran in the learned potential PET-MAD, in a supercell of 72 atoms that repeats every 12.8 Å, with the crystal's lattice held. The interstitial is made by adding Ba²⁺, against a uniform background charge. As the potential relaxes it, without DFT, the interstitial can rest in several forms. Form A is at (0.35, 0.02, 0.30), with 4 S at 2.80 to 3.21 Å, 3 more S at 3.37 to 3.86 Å, 2 Si at 3.92 to 4.01 Å and 3 Ba at 3.21 to 3.61 Å. Form B, which is as low, is a pair of Ba atoms 3.23 Å apart that share one Ba2 site. In r²SCAN+rVV10, with the potential's correction for the cell's size, form B is the lowest, and form A is as low. Energies are counted from the interstitial's lowest form, and the potential's values, with the same correction for the cell's size, are in brackets. Those values, all of the potential's other figures below and the lengths of the hops come from structures that the potential relaxed and DFT didn't. The interstitial's hops calculated in r²SCAN+rVV10 are one from form A to form B, in which 3 atoms move together, by 3.16, 1.95 and 1.32 Å, with its saddle at 0.24 eV (0.20); one from form B to form B, in which 3 atoms move together, by 2.01, 1.92 and 1.32 Å, at 0.25 eV (0.21). The potential's own energies, on structures that it relaxed and DFT didn't, give 0.21 eV. Taken as they stand, DFT's give a path along c at 0.25 eV, which includes +0.04 eV for the cell's size, from structures that the potential relaxed and DFT didn't. That figure is at best an upper limit, and doesn't count as a value. In the supercell the potential has 0.17 eV for the saddle that limits its own easiest path, and on the same structures, with no atom moved, a second potential, PET-OMat, has 0.15 eV."]}, "run_times": {"this_calculation": ["The learned potential PET-MAD, relaxations and nudged elastic bands for an interstitial's hops, then single points of the smaller cell in PET-OMat (73 atoms, at least 45 paths, minima and saddles relaxed again with 289 atoms): 3.3 h on 16 vCPUs (AMD EPYC).", "The learned potential PET-MAD, finite-difference Hessian to precondition DFT's steps, 4 runs (73 atoms): 72 to 75 s each on 4 vCPUs (AMD EPYC), summing to 4.9 min.", "r²SCAN+rVV10 single point, 8 runs (73 atoms, 1 k-point, charged cell): 10 to 17 s each on 16 vCPUs, summing to 1.9 min.", "Together these used 54 vCPU-hours."]}}